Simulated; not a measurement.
{"formula": "KCrO2", "space_group": "P6_3/mmc", "property": "Bader charges", "method": {"name": "r²SCAN+U (U = 1 eV on Cr), with Bader's analysis of the density", "program": "our DFT code", "known_error": "In our tests on over 100 crystals, our DFT code's and VASP's mean charges of an element differed by 0.01 e in the median, and by about 0.3 e at most, in perchlorates, where our DFT code's match a calculation with all the electrons."}, "notes": ["A Bader charge is not an oxidation state: in a salt it's usually smaller, and in an alloy it also counts how the atoms share the space.", "Our own script averages the atoms' charges, and gives any maximum of the density on a bond between two like atoms of a non-metal or metalloid to those atoms.", "The remaining notes are on the crystal's structure and ground state.", "In our tests on oxides, the gap in r²SCAN with a U missed measured ones by 0.5 eV on average, and was about as often too wide as too narrow.", "r²SCAN+U can choose the wrong magnetic order, or give one to a crystal that really has none."], "caution": "The crystal's structure or ground state is in some doubt; see the notes after the results.", "structure": {"cell": {"a": 3.048, "c": 11.91}, "sites": [["K", "2c", "1/3", "2/3", 0.25], ["Cr", "2a", 0, 0, 0], ["O", "4f", "1/3", "2/3", 0.5858]], "relaxed_in": "r²SCAN+U (U = 1 eV on Cr)", "starting_structure": "a calculated one from the Materials Project"}, "values": {"mean_charges_e": {"K": 0.81, "Cr": 1.82, "O": -1.32}, "mean_basin_volumes_Å3": {"K": 15.3, "Cr": 8.1, "O": 12.2}}, "ground_state": {"method": "r²SCAN+U", "program": "our DFT code", "energy_above_hull_meV_per_atom": 0, "magnetic_order": "antiferromagnetic"}, "notes_on_the_results": {"notes": ["The remaining notes are on the crystal's structure and ground state.", "The lowest calculated mixture of competing phases rests on the fitted energy of Cr, with which that metal's compounds are usually off by 0.1 eV for each of its atoms, and seldom by over 0.3. Alloys and other metal-rich compounds of Cr are left out in r²SCAN+U, and one of them might lower the mixture."]}, "run_times": {"this_property": ["Our DFT code, r²SCAN+U single point with Bader charges (32 atoms, 144 k-points, spin-polarised): 2.4 min on 16 vCPUs (AMD EPYC)."]}}